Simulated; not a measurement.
{"formula": "PbAc2I2", "space_group": "R-3m", "property": "refractive index and optical absorption", "method": {"name": "r²SCAN with spin–orbit coupling, by independent particles, with the shift that would give HSE06's gap without the coupling, and without excitons, local fields or phonons", "program": "dft", "known_error": "In our tests it missed 15 measured gaps of compounds of Tl, Pb or Bi by 0.4 eV on average, mostly too low, and eight refractive indices were 4% too high."}, "notes": ["Each transition is smeared by 0.1 eV, which limits how well an onset is placed.", "Local fields would lower the index and the absorption most for light polarised perpendicular to its layers. In our tests on four layered semiconductors, that index less the one within the layers was 0.2 to 0.6 too high, so a large birefringence may be half the real one, and a small one many times too small or of the wrong sign.", "In our tests on five halides of Tl or Pb, HSE06's gap with the coupling was 0.4 to 1.0 eV narrower than the measured one.", "The remaining notes are on the crystal's structure and ground state.", "The ground state's two gaps alone don't show whether spin–orbit coupling has inverted the bands.", "Without spin–orbit coupling, the gap in r²SCAN+rVV10 of a compound of Pb, Bi or Po can be far wider than the real one, as it is in PbTe and Bi₂Te₃.", "With spin–orbit coupling a gap in r²SCAN+rVV10 is usually too narrow, unless the bands are inverted, so it needn't be nearer the real one than the gap without."], "caution": "Some of these results are doubtful; see the notes after them.", "values": {"refractive_index_at_long_wavelengths": 3.32, "electronic_permittivity": 11.0, "refractive_index_at_589_nm": 2.61, "refractive_index_at_589_nm_by_polarisation": {"across c": 2.31, "along c": 3.15}, "birefringence_at_long_wavelengths": 0.762, "birefringence_at_589_nm": 0.837, "abbe_number": null, "onset_of_direct_absorption_at_1_per_μm_eV": 0.73, "onset_above_band_gap_eV": 0.32, "onset_of_direct_absorption_at_10_per_μm_eV": 0.81, "direct_absorption_at_589_nm_per_μm": 14, "efficiency_of_an_ideal_solar_cell_0.5_μm_thick_by_direct_absorption_percent": 8.8}, "structure": {"cell": {"a": 4.834, "c": 32.861}, "sites": [["Pb", "3a", 0, 0, 0], ["Ac", "6c", 0, 0, 0.3895], ["I", "6c", 0, 0, 0.2161]], "relaxed_in": "r²SCAN+rVV10", "starting_structure": "a calculated one from the Open Quantum Materials Database"}, "ground_state": {"method": "r²SCAN+rVV10", "program": "dft", "energy_above_hull_meV_per_atom": 0, "magnetic_order": "none"}, "notes_on_the_results": {"notes": ["Every transition is moved up by 0.15 eV, which without the coupling would make the least direct gap 0.87 eV, as in HSE06. The coupling narrows r²SCAN's least direct gap by 0.14 eV, to 0.59 eV, which the shift makes 0.73 eV. It narrows r²SCAN's band gap by 0.31 eV, and the same change turns the 0.73 eV in HSE06 into 0.41 eV.", "The absorption at 589 nm is rough: near that height above the edge, a sum on this k-mesh without the coupling is up to 20% off the converged absorption. The absorption that is given below without the coupling is the converged one.", "Some polarisation reaches 1 per μm at 0.73 eV, and at 0.84 eV all of them do, a spread of 0.10 eV. By axis, it is first reached at 0.73 eV across c and 0.84 eV along c.", "Up to 8 eV, the mean ε₂, smoothed by 0.1 eV, has peaks of 9.0 at 0.9 eV and 7.4 at 4.6 eV.", "Light of 589 nm lies above the direct gap, so the index there is the real part of a complex one, which we haven't tested and which can change fast with the wavelength. The mean index rises by 0.2164 from 656 to 486 nm, for an Abbe number of 7.5, which doesn't count, since the crystal absorbs at or near those wavelengths.", "Sunlight (AM1.5G) offers 66.9 mA/cm² above the band gap of 0.41 eV, of which a film 500 nm thick on a mirror, with no reflection at its front, absorbs 58.7 by direct transitions. With only the radiative loss of a perfect absorber with that gap, a film's efficiency would be 8.8%.", "Without the coupling, by the same functional and shift, absorption would reach 1 per μm at 0.87 eV, which is 0.14 eV above its band gap of 0.73 eV; the spread between polarisations would be 0.36 eV; at 589 nm the absorption would be 24 per μm and the index 2.88; a film's efficiency would be 21.3%."]}, "run_times": {"this_property": ["r²SCAN single point, 2 runs (5 atoms): 5 s (49 k-points) and 20 s (242 k-points) on 4 vCPUs (AMD EPYC).", "r²SCAN single point with band energies, 4 runs (5 atoms, 121 k-points): from 14 s (bands at 41 k-points) to 23 s (bands at 81 k-points) on 4 vCPUs, summing to 71 s.", "HSE06 single point with band energies (5 atoms, 100 k-points, bands at 4 k-points): 3.8 min on 16 vCPUs (AMD EPYC).", "r²SCAN+SOC single point with band energies (5 atoms, 100 k-points, with a search for the band edges over many further k-points): 89 s on 16 vCPUs (AMD EPYC).", "r²SCAN+SOC ground state and band symmetries (5 atoms, 6×6×6 k-mesh): 45 s on 16 vCPUs (AMD EPYC).", "r²SCAN+SOC single point with independent-particle optics (5 atoms, 256 k-points, 6,912-point k-mesh for the optics, 122 empty bands): 17 min on 32 vCPUs (AMD EPYC).", "r²SCAN single point with independent-particle optics (5 atoms, 256 k-points, 6,912-point k-mesh for the optics, 61 empty bands): 2.4 min on 16 vCPUs (AMD EPYC).", "r²SCAN single point with independent-particle optics (5 atoms, 200 k-points, 61 empty bands, k·p interpolation between the k-points): 3.2 min on 4 vCPUs (Intel Xeon).", "Together these used 11 vCPU-hours."]}}